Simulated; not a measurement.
{"formula": "RhPd2Al3", "space_group": "P-3m1", "property": "plasma frequency and Fermi velocity", "method": {"name": "r²SCAN", "program": "The DFT code and BoltzTraP2 26.3.1", "known_error": "In our tests on 28 metals, its plasma frequencies missed the measured ones by 13% in the median and were mostly too high, most of all in the magnets Fe and FeSn, at 1.7 and 2.6 times the measured."}, "notes": ["BoltzTraP2 interpolated the bands from 238 irreducible k-points. The sums over the Fermi surface are at 300 K, without spin–orbit coupling. The plasma frequency is Drude's, unscreened. All electrons are taken to have one mean free path λ, which isn't calculated. Correlations that make electrons heavier are left out."], "structure": {"cell": {"a": 4.282, "c": 5.248}, "sites": [["Rh", "1a", 0, 0, 0], ["Pd", "2d", "1/3", "2/3", 0.3313], ["Al", "1b", 0, 0, 0.5], ["Al", "2d", "1/3", "2/3", 0.8386]], "relaxed_in": "r²SCAN", "starting_structure": "a calculated one from the Alexandria database"}, "values": {"plasma_frequency_eV": 6.72, "rms_fermi_velocity_1e5_m_per_s": 7.54, "resistivity_times_mean_free_path_1e-16_ohm_m2": 8.78, "lowest_plasma_frequency_eV": 6.7, "highest_plasma_frequency_eV": 6.76, "resistivity_times_mean_free_path_along_best_axis_1e-16_ohm_m2": 8.78, "resistivity_times_mean_free_path_along_worst_axis_1e-16_ohm_m2": 8.78}, "ground_state": {"method": "r²SCAN", "program": "dft", "energy_above_hull_meV_per_atom": 64, "magnetic_order": "none"}, "notes_on_the_results": {"notes": ["The plasma frequency is 6.70 eV in the ab plane and 6.76 along c, with a root mean square of 6.72. On their own k-mesh, these sums have 0.42 states per eV and atom at the Fermi level."]}, "run_times": {"this_property": ["r²SCAN single point with band energies, 3 runs (6 atoms, 486 k-points): from 12 s (bands at 101 k-points) to 33 s (bands at 320 k-points) on 4 vCPUs (Intel Xeon), summing to 59 s.", "BoltzTraP2, band interpolation and Boltzmann transport, 2 runs (6 atoms, 4 bands): 15 s (238 irreducible k-points) and 17 s (101 irreducible k-points) on 4 vCPUs (AMD EPYC).", "Together these used 6.1 vCPU-minutes."]}}